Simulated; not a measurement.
{"formula": "Sr3MoO6", "space_group": "C2/m", "property": "large polarons", "method": {"name": "r²SCAN, by Fröhlich's model and Feynman's solution of it, from the band masses, the Born charges and the vibrations at Γ", "program": "dft", "known_error": "In our tests on six simple semiconductors and halides, the electrons' coupling lay within 20% of the value that follows from measurements in five (listed by Devreese, arXiv:cond-mat/0004497) and was half of it in CuCl (whose measured phonon we took from memory), and holes, edges of d or f bands and compounds of Pb, Bi or Po weren't tested."}, "notes": ["Masses are in electron masses, at the polar phonons' energy from each band edge, and α is the Fröhlich coupling. The model leaves out short-range forces, which can trap a carrier whatever its α.", "Here k is in the reciprocal vectors of the cell that is given.", "The remaining notes are on the crystal's structure and ground state.", "The gap in r²SCAN is typically 20 to 30% too narrow, by our tests."], "values": {"electron_frohlich_coupling": 4.21, "electron_polaron_binding_meV": 226, "electron_polaron_mass_m_e": 3.9, "hole_frohlich_coupling": 6.28, "hole_polaron_binding_meV": null, "hole_polaron_mass_m_e": null, "mean_longitudinal_polar_phonon_meV": 50}, "structure": {"cell": {"a": 10.072, "b": 5.887, "c": 5.981, "beta": 123.44}, "sites": [["Sr", "2a", 0, 0, 0], ["Sr", "4i", 0.2442, 0, 0.7227], ["Mo", "2d", 0, 0.5, 0.5], ["O", "4i", 0.2882, 0, 0.1796], ["O", "8j", 0.064, 0.271, 0.3481]], "relaxed_in": "r²SCAN", "starting_structure": "a calculated one from the Alexandria database"}, "ground_state": {"method": "r²SCAN", "program": "dft", "energy_above_hull_meV_per_atom": 32, "magnetic_order": "none"}, "notes_on_the_results": {"notes": ["ε∞ is 4.22 and ε₀ is too large to be sure of, and 1/ε∞ − 1/ε₀, as a mean over directions, is 0.214. The longitudinal polar modes that screen most lie between 10 and 89 meV. One mean stands for them only roughly.", "Electrons, at the zone-boundary point k = (1, 0, 0): the conductivity mass is 1.1, and α uses ⟨√m⟩² = 1.2. Summed over the polar modes, α is 4.21, and with a mean phonon of 51 meV the length √(ħ/2mω) is 7.9 Å. The polaron is bound by 226 meV, and its mass is 3.9. With the band's anisotropy, the coupling is taken to add to the polaron's mass as α = 4.78 would in a round band. By direction and band, the masses run from about 0.73 to 2.9 or more, so one mass stands for them only roughly. Another valley at a point near k = (0.5, 0.5, −0.5), 0.12 eV further from the gap, is left out.", "Holes, at the zone-boundary point k = (0, 0, 0.5): the conductivity mass is 2.6, and α uses ⟨√m⟩² = 2.6. Summed over the polar modes, α is 6.28, and with a mean phonon of 50 meV the length √(ħ/2mω) is 5.4 Å. The polaron is bound by 353 meV, and its mass is 22. The polaron's binding and mass count as no value, since so strongly coupled a carrier may well trap itself and hop, which a large polaron's model doesn't describe. Another valley at a point near k = (0.69, 0.43, −0.11), 0.12 eV further from the gap, is left out.", "The remaining notes are on the crystal's structure and ground state.", "The crystal lies 32 meV per atom above another structure of this formula, one built by analogy with a form of Sr₃WO₆, in space group P1."]}, "run_times": {"this_property": ["r²SCAN DFPT Γ-point phonons, permittivity and Born charges with their ground state (10 atoms, 5×5×5 k-mesh, further k-points of its own for the field's response): 21 s on 16 vCPUs (AMD EPYC).", "r²SCAN single point with band energies, 8 runs (10 atoms, 4×4×4 k-mesh): from 7 s (bands at 27 k-points) to 10 s (bands at 105 k-points) on 4 vCPUs (AMD EPYC), summing to 67 s.", "Together these used 10 vCPU-minutes."]}}